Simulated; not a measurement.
{"formula": "LiP5", "space_group": "Pna2_1", "property": "band gap", "method": {"name": "HSE06, without phonons or spin–orbit coupling, but for the values that name the coupling", "program": "dft", "known_error": "In our tests on 150 semiconductors to which it gave 1 to 4 eV, HSE06 missed the measured gap by 0.3 eV on average, and was up to about 1 eV too narrow in ionic ones."}, "notes": ["HSE06's band edges were sought on its k-mesh, at points where the ground state's bands lie at or near their edges, and where its own levels pointed to a narrower gap. So a place that symmetry doesn't fix is usually taken from those bands, and is only rough.", "Coordinates of k are in the reciprocal axes of the conventional cell."], "values": {"band_gap_eV": 1.98, "gap_type": "direct", "valence_top_at": "near k = (0.21, 0.36, 0)", "conduction_bottom_at": "near k = (0.21, 0.36, 0)", "least_direct_gap_eV": 1.98, "band_gap_with_spin_orbit_eV": 1.97}, "structure": {"cell": {"a": 10.52, "b": 6.689, "c": 6.588}, "sites": [["Li", "4a", 0.0781, 0.0373, 0], ["P", "4a", 0.0854, 0.5836, 0.3738], ["P", "4a", 0.0927, 0.5953, 0.858], ["P", "4a", 0.1304, 0.1105, 0.6306], ["P", "4a", 0.1915, 0.4459, 0.1154], ["P", "4a", 0.1919, 0.4214, 0.6154]], "relaxed_in": "r²SCAN", "starting_structure": "a measured one from the Crystallography Open Database"}, "ground_state": {"method": "r²SCAN", "program": "dft", "energy_above_hull_meV_per_atom": 13, "band_gap_eV": 1.51, "magnetic_order": "none"}, "notes_on_the_results": {"notes": ["The gap with spin–orbit coupling is HSE06's, less the 0.01 eV that the coupling takes from the gap in r²SCAN on this structure."]}, "run_times": {"this_property": ["HSE06 single point with band energies (24 atoms, 24 k-points, bands at 9 k-points): 50 s on 16 vCPUs (AMD EPYC).", "r²SCAN+SOC single point with band energies (24 atoms, 24 k-points, with a search for the band edges over many further k-points): 2.7 min on 16 vCPUs (AMD EPYC).", "Together these used 57 vCPU-minutes.", "Of these, the runs added for a study of the band edges with spin–orbit coupling (methods run: r²SCAN+SOC) used 43 vCPU-minutes.", "A calculation may also rest on runs that weren't added for it."]}}